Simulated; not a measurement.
{"formula": "As2Se3", "space_group": "P-3m1", "property": "effective masses", "method": {"name": "r²SCAN+rVV10 without spin–orbit coupling or phonons, as the bare bands' conductivity masses, averaged over each edge's carriers at 300 K", "program": "The DFT code and BoltzTraP2 26.3.1", "known_error": "In our tests against HSE06 with spin–orbit coupling, r²SCAN's mean masses were 8% off for the electrons of 12 semiconductors and 13% off for the holes of nine, which were mostly too light."}, "notes": ["A carrier's mass is the harmonic mean over directions.", "The distance to the next band is the least at one k-point, among the states within 0.1 eV of the edge.", "Coordinates of k are in the reciprocal axes of the conventional cell."], "caution": "The crystal's structure or ground state is in some doubt; see the notes after the results.", "structure": {"cell": {"a": 3.764, "c": 9.514}, "sites": [["As", "2d", "1/3", "2/3", 0.1845], ["Se", "1a", 0, 0, 0], ["Se", "2d", "1/3", "2/3", 0.6623]], "relaxed_in": "r²SCAN+rVV10", "starting_structure": "a calculated one from the Alexandria database"}, "values": {"electron_mass_mₑ": 0.16, "electron_masses_by_direction_mₑ": {"in the ab plane": 0.12, "along c": 0.47}, "electron_density_of_states_mass_mₑ": 0.34, "effective_density_of_conduction_states_at_300_K_per_cm3": 5e+18, "conduction_bottom_at": "Γ", "distance_to_the_next_conduction_band_eV": 0.32, "hole_mass_mₑ": 0.47, "hole_masses_by_direction_mₑ": {"in the ab plane": 0.47, "along c": 0.47}, "hole_density_of_states_mass_mₑ": 2.0, "effective_density_of_valence_states_at_300_K_per_cm3": 7.3e+19, "valence_top_at": "near k = (0, 0.15, 0.38)", "distance_to_the_next_valence_band_eV": 0.27}, "measured": ["Measured on As2Se3 (phase not stated): electron mass 0.36 m_e."], "ground_state": {"method": "r²SCAN+rVV10", "program": "dft", "energy_above_hull_meV_per_atom": 39, "magnetic_order": "none"}, "notes_on_the_results": {"notes": ["The valence band comes within 0.02 eV of its top at Γ too.", "The remaining notes are on the crystal's structure and ground state.", "The crystal lies 39 meV per atom above another structure of this formula, a measured one (COD 9011471) in space group P2_1/c.", "At its size, the gap in r²SCAN+rVV10 is typically 20 to 40% too narrow, by our tests, and can be under half the real one."]}, "run_times": {"this_property": ["r²SCAN+rVV10 single point with band energies, 3 runs (5 atoms, 243 k-points): from 4 s (bands at 1 k-point) to 11 s (bands at 68 k-points) on 4 vCPUs, summing to 22 s.", "r²SCAN+rVV10 single point with band energies, 3 runs (5 atoms, 243 k-points): from 6 s (bands at 320 k-points) to 10 s (bands at 273 k-points) on 16 vCPUs, summing to 22 s.", "BoltzTraP2, band interpolation and Boltzmann transport (5 atoms, 5 bands, 551 irreducible k-points): 12 s on 4 vCPUs (Intel Xeon).", "Together these used 8.1 vCPU-minutes."]}}